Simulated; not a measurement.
{"formula": "Li2YInS4", "space_group": "P2/m", "property": "electric field gradients and quadrupole couplings", "method": {"name": "r²SCAN", "program": "dft", "known_error": "In our tests on 74 crystals, 83 quadrupole couplings of various elements lay typically 10% from the measured ones, and within 25% four times in five, though small ones can be far off."}, "notes": ["The gradients are for atoms at rest. Vzz is the tensor's principal value of largest size. A coupling is the size of eQVzz/h, for the isotope's tabulated quadrupole moment Q (Stone, IAEA, INDC(NDS)-0833, 2021). A site's number counts its element's sites in the structure's order.", "Spin–orbit coupling is left out, which can move the gradients at and beside In. In our tests it moved some heavy elements' by next to nothing, and Bi's in Bi₂Se₃ by over half.", "The remaining notes are on the crystal's structure and ground state.", "The gap in r²SCAN is typically 20 to 30% too narrow, by our tests."], "caution": "Some of these results are doubtful; see the notes after them.", "structure": {"cell": {"a": 6.586, "b": 3.831, "c": 6.604, "beta": 109.58}, "sites": [["Li", "1a", 0, 0, 0], ["Li", "1f", 0, 0.5, 0.5], ["Y", "1e", 0.5, 0.5, 0], ["In", "1g", 0.5, 0, 0.5], ["S", "2m", 0.248, 0, 0.7462], ["S", "2n", 0.2558, 0.5, 0.2636]], "relaxed_in": "r²SCAN", "starting_structure": "a calculated one from the Alexandria database"}, "values": {"sites": {"Li1": {"Vzz_1e21_V_per_m2": 0.027, "asymmetry": 0.99, "isotope": "7Li", "quadrupole_coupling_size_MHz": 0.026, "highest_NQR_line_MHz": 0.015}, "Li2": {"Vzz_1e21_V_per_m2": 0.016, "asymmetry": 0.27, "isotope": "7Li", "quadrupole_coupling_size_MHz": 0.015, "highest_NQR_line_MHz": 0.008}, "Y": {"Vzz_1e21_V_per_m2": 1.67, "asymmetry": 0.06}, "In": {"Vzz_1e21_V_per_m2": 1.97, "asymmetry": 0.79, "Vzz_axis": "towards a neighbouring S", "isotope": "115In", "quadrupole_coupling_size_MHz": 36.7, "highest_NQR_line_MHz": 5.8}, "S1": {"Vzz_1e21_V_per_m2": 5.69, "asymmetry": 0.06, "isotope": "33S", "quadrupole_coupling_size_MHz": 9.54, "highest_NQR_line_MHz": 4.77}, "S2": {"Vzz_1e21_V_per_m2": -6.5, "asymmetry": 0.51, "isotope": "33S", "quadrupole_coupling_size_MHz": 10.9, "highest_NQR_line_MHz": 5.68}}}, "ground_state": {"method": "r²SCAN", "program": "dft", "energy_above_hull_meV_per_atom": 43, "magnetic_order": "none"}, "notes_on_the_results": {"notes": ["By Löwdin's projections, In's p orbital along the axis of Vzz holds 0.52 electrons, and the two across it 0.52 each on average. These counts move charge from anions to cations, so they compare only between sites with like neighbours, and to about 0.03 electron. In our tests an imbalance of under 0.2 electron followed the gradient poorly.", "Where the asymmetry is near 1, Vzz's sign and axis say little."]}, "run_times": {"this_property": ["r²SCAN single point with electric field gradients (8 atoms, 250 k-points): 17 s on 4 vCPUs (Intel Xeon).", "r²SCAN single point (8 atoms, 250 k-points): 21 s on 4 vCPUs (Intel Xeon).", "Together these used 2.5 vCPU-minutes."]}}